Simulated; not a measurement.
{"formula": "Ti2S3", "space_group": "C2/m", "property": "magnetic moments under pressure", "method": {"name": "r²SCAN, from cells of slightly less and more volume with the shape and atoms relaxed, at 0 K", "program": "dft", "known_error": "In our tests of r²SCAN on three strongly magnetic metals, the net moment's fall with pressure was within 12% of the measured one in two of them, but three times too small in YFe₂, and in 29 crystals whose d ln m/d ln V was 1 or more, another meta-GGA found no magnetic order in half, and typically differed by a factor of two in the rest."}, "notes": ["The remaining notes are on the crystal's structure and ground state.", "The crystal lies 22 meV per atom above another structure of this formula, one built by analogy with a form of Hf₂Se₃, in space group Cc."], "caution": "Some of these results are doubtful; see the notes after them.", "values": {"log_moment_slope_with_log_volume": null, "hydrostatic_bulk_modulus_GPa": 78.7}, "structure": {"cell": {"a": 5.955, "b": 10.313, "c": 6.026, "beta": 109.14}, "sites": [["Ti", "2a", 0, 0, 0], ["Ti", "2d", 0, 0.5, 0.5], ["Ti", "4g", 0, 0.3257, 0], ["S", "4i", 0.2526, 0, 0.7553], ["S", "8j", 0.2498, 0.333, 0.7437]], "relaxed_in": "r²SCAN", "starting_structure": "a calculated one from the Materials Project"}, "ground_state": {"method": "r²SCAN", "program": "dft", "energy_above_hull_meV_per_atom": 22, "magnetic_order": "antiferromagnetic", "kind_of_order_is_decided_in_this_method": false}, "notes_on_the_results": {"notes": ["With 2% less and more volume (steps of 0.02 in ln V), and the shape and atoms relaxed, in the same magnetic order, the pressure changes by +1.88 and −1.26 GPa, which is a bulk modulus of 78.7 GPa. Each 1% of volume changes a by 0.32%, b by 0.28% and c by 0.39%, and the angles too.", "The integral of the spin density's size, which is 0.09 μB per atom, changes by +14.69% when squeezed and by +82.67% when stretched. Those make no single slope, as where the spin state changes. The squeezed side alone gives a d ln m/d ln V of −7.35 and the stretched side 41.34, and neither counts as a result.", "Its elastic constants give a hydrostatic bulk modulus of 85.2 GPa instead, so the modulus and any slopes are rough.", "The remaining notes are on the crystal's structure and ground state.", "The magnetic order is undecided, since the lowest states are too close to rank with confidence. Only some starts reach its moments, and DFT often gives such a metal moments that the real one lacks, so this one's may not be real."]}, "run_times": {"this_property": ["r²SCAN relaxation in a fixed cell, 7 runs (20 atoms, 288 k-points, spin-polarised): from 82 s (3 steps) to 12 min (7 steps) on 16 vCPUs (AMD EPYC), summing to 28 min."]}}